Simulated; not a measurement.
{"formula": "Ba4Gd2Cd3S10", "space_group": "Cmc2_1", "property": "band gap", "method": {"name": "HSE06, without phonons or spin–orbit coupling", "program": "dft", "known_error": "In our tests on 150 semiconductors to which it gave 1 to 4 eV, HSE06 missed the measured gap by 0.3 eV on average, and was up to about 1 eV too narrow in ionic ones."}, "notes": ["Whether the gap is direct is judged in the zone of the magnetic cell, which is twice as large as the crystal's primitive cell and folds its bands.", "HSE06 with spin–orbit coupling isn't set up here for magnets.", "The remaining notes are on the crystal's structure and ground state.", "r²SCAN+rVV10 can choose the wrong magnetic order, or give one to a crystal that really has none."], "caution": "The crystal's structure or ground state is in some doubt; see the notes after the results.", "values": {"band_gap_eV": 2.73, "gap_type": "indirect", "least_direct_gap_eV": 2.83, "band_gap_with_spin_orbit_eV": null}, "structure": {"cell": {"a": 4.17, "b": 17.93, "c": 26.639}, "sites": [["Ba", "4a", 0, 0.0757, 0], ["Ba", "4a", 0, 0.0971, 0.1822], ["Ba", "4a", 0, 0.3369, 0.9538], ["Ba", "4a", 0, 0.3397, 0.2349], ["Gd", "4a", 0, 0.004, 0.3432], ["Gd", "4a", 0, 0.4196, 0.0974], ["Cd", "4a", 0, 0.2813, 0.5748], ["Cd", "4a", 0, 0.3369, 0.8052], ["Cd", "4a", 0, 0.3435, 0.3874], ["S", "4a", 0, 0.076, 0.6653], ["S", "4a", 0, 0.0917, 0.5272], ["S", "4a", 0, 0.1523, 0.8332], ["S", "4a", 0, 0.1578, 0.3617], ["S", "4a", 0, 0.2662, 0.1116], ["S", "4a", 0, 0.2865, 0.7207], ["S", "4a", 0, 0.2926, 0.4752], ["S", "4a", 0, 0.4265, 0.5902], ["S", "4a", 0, 0.4819, 0.7758], ["S", "4a", 0, 0.4888, 0.4145]], "relaxed_in": "r²SCAN+rVV10", "starting_structure": "a calculated one from the Materials Project"}, "ground_state": {"method": "r²SCAN+rVV10", "program": "dft", "energy_above_hull_meV_per_atom": 7, "band_gap_eV": 2.16, "magnetic_order": "antiferromagnetic", "kind_of_order_is_decided_in_this_method": false}, "notes_on_the_results": {"notes": ["The remaining notes are on the crystal's structure and ground state.", "The magnetic order is undecided, since the lowest states are too close to rank with confidence."]}, "run_times": {"this_property": ["HSE06 single point with band energies (76 atoms, 4 k-points, bands at 1 k-point, spin-polarised): 3.0 min on 32 vCPUs (AMD EPYC)."]}}